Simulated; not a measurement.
{"formula": "Ni2FeGa", "space_group": "I4/mmm", "property": "orbital make-up of the electronic states", "method": {"name": "r²SCAN, with Löwdin's projections of the states", "program": "our DFT code", "known_error": "In our tests on 61 crystals, our DFT code and VASP agreed within 0.05 eV on a centre and 1 point on a share nine times in ten, but another choice of orbitals often changes a share by 10 to 60% of itself, and typically moves a centre by 0.1 eV, or by 0.3 for an early metal's d and 0.7 for a metal's p."}, "notes": ["Our DFT code projects the states on free atoms' orbitals, made orthogonal by Löwdin's method, and our own script averages over energy, so counts and shares are approximate.", "A shell's centre is the mean energy of the middle 80% of its filled states, over all its element's atoms, and its marks are the means around their 10% and 90% points. Its count includes its share of the bonds, so a formally empty shell has one too.", "Energies are from the Fermi level, and states are counted down to −12 eV, or −17 for Ga 4s and Ga 4p. A shell may have gaps between its marks, so its centre is a mean and needn't be a level. Weight in a distant band can pull a mark far out, and the centre too.", "Densities of states are of both spins, and are converged to about 5%, except beside narrow peaks and in dips. Those at the Fermi level are averaged over about 0.1 eV, so beside a steep edge they take in its tail.", "The rest of the states lies in shells that aren't named, such as most elements' outer s, or in no orbital, as between the atoms. Most metals' empty p shells aren't projected on, so their neighbours' counts and shares take in part of that weight.", "The remaining notes are on the crystal's structure and ground state.", "r²SCAN puts the magnetic metals Cr, Fe and Co too low in energy beside many of their compounds, so one that has been made can seem unstable, most of all where that element is among its competing phases.", "r²SCAN can give a metal moments that are too large, or that the real one lacks, and can choose the wrong order."], "values": {"filled_shells": {"Ni 3d": {"electrons_per_atom": 8.9, "centre_eV": -2.55, "lower_mark_eV": -4.3, "upper_mark_eV": -1.3}, "Fe 3d": {"electrons_per_atom": 6.6, "centre_eV": -3.72, "lower_mark_eV": -5.4, "upper_mark_eV": -1.5}, "Ga 4s": {"electrons_per_atom": 1.3, "centre_eV": -7.98, "lower_mark_eV": -10.1, "upper_mark_eV": -3.3}, "Ga 4p": {"electrons_per_atom": 2.9, "centre_eV": -4.32, "lower_mark_eV": -7.2, "upper_mark_eV": -1.2}}, "states_at_the_fermi_level_per_eV_per_atom": 1.09, "mean_states_per_eV_per_atom_in_ranges_from_the_fermi_level": {"−1.5 to 0 eV": 0.54, "−0.3 to 0 eV": 0.58, "0 to 0.3 eV": 0.97, "0 to 1.5 eV": 0.77}, "shares_at_the_fermi_level_percent": {"Ni 3d": 54, "Fe 3d": 33, "Ga 4p": 8, "Ga 4s": 1, "the rest": 5}, "states_at_the_fermi_level_per_eV_per_atom_of_its_element": {"Ni 3d": 1.18, "Fe 3d": 1.42, "Ga 4s": 0.042, "Ga 4p": 0.33}}, "structure": {"cell": {"a": 3.804, "c": 6.445}, "sites": [["Ni", "4d", 0, 0.5, 0.25], ["Fe", "2a", 0, 0, 0], ["Ga", "2b", 0, 0, 0.5]], "relaxed_in": "r²SCAN", "starting_structure": "a calculated one from the Alexandria database"}, "ground_state": {"method": "r²SCAN", "program": "our DFT code", "energy_above_hull_meV_per_atom": 24, "magnetic_order": "ferromagnetic"}, "notes_on_the_results": {"notes": ["Within 1.5 eV of the Fermi level the density of states, per eV and atom and averaged over about 0.1 eV, is highest (1.15) at +0.65 eV. It stays above half of that from −0.13 to +1.08 eV. Within 1.5 eV of the Fermi level it is lowest (0.34) at −0.30 eV."]}, "run_times": {"this_property": ["Our DFT code, r²SCAN single point with density of states (4 atoms, 11×11×11 k-mesh, 20×20×20 k-mesh for the density of states, spin-polarised): 23 s on 16 vCPUs (AMD EPYC)."]}}